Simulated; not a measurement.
{"film": "amorphous In–Ga–Zn oxide (In:Ga:Zn = 1:4:1)", "defect": "an added O₂ molecule", "series": "O₂ molecules in amorphous In–Ga–Zn oxide (In:Ga:Zn = 1:4:1), from site to site", "method": "Plane-wave PAW DFT in our DFT code, at the one k-point (¼, ¼, ¼) and at the film's own fixed lattice. r²SCAN found the structures, with the middle of a smooth cutoff at 330 eV in the searches and then at 540 eV. HSE06, DD-PBE0 and HISS are single points at those structures, at 510 eV. DD-PBE0 has 1/ε∞ = 0.294 of exact exchange, by the film's calculated ε∞, and HISS is a double range-separated hybrid. An even number of electrons was relaxed without spin, and then tested for a lower magnetic state in r²SCAN, but not in the hybrids. \"HSE06, relaxed\" is no single point, but has each structure converged again in HSE06. At each charge DFT relaxed starting structures about the site. Where a first round of those gave a form of the wanted sort, with an even number of electrons, a learned potential proposed more. The lowest form of that sort was taken, which needn't be the lowest in the cell. Where hops were searched, it then settled, step by step, into any lower minimum that it reaches with its charge kept, either over less than 0.2 eV or, if that minimum is no hop away, by a way no higher than its lowest hop. The film wasn't annealed about it. The two added O stay bonded: as a molecule at 0, a superoxide at −1 and a peroxide at −2. Unlike other even forms, the molecule was relaxed with spin, as a triplet, and has to keep at least 1.4 of its spin of 2 on its own atoms. Two separate added O may lie lower, and so may the charge −4, as two oxide ions. The first starts lay within about 3.5 Å of the chosen O, and were followed wherever they relaxed to. No dispersion correction was added, which would lower a molecule's energy in the film. Its turning and rattling are treated as harmonic vibrations, which is crude in a wide void. A formation energy has the Fermi level at the same method's conduction edge, counts O from ½O₂ at rest, and has Kumagai and Oba's correction for a charge's images. A level (q/q′) is the Fermi level at which those charges' lowest forms tie. Unless they say otherwise, levels are counted from the same method's conduction edge in the perfect cell, with its atoms at rest, so a positive one is in the band. The valence edge is that cell's highest filled level, and a level under it means that the holes would rather be in the band. Two charges' forms may lie at different places, and what is calculated from both then includes the energy of that move. The edges are from a 2×2×2 mesh through Γ. Electrons that spread over more than a quarter of the atoms are the band's, and give no value. Atoms' charges and spins, lengths and harmonic wavenumbers are r²SCAN's, the last with all but the defect's own atoms held. A free energy adds the ideal gases, those atoms' modes and an O₂'s spin states, less the chosen O's three modes for each O of the film that those atoms include or replace, and no other change in the film's vibrations or edges. To see whether the glass itself had relaxed, each of r²SCAN's forms was undone and relaxed, which can miss a gain. A form one hop away wasn't, and may include one. It's the end of a hop that was recorded, and others may end lower. In, Ga and Zn count as bonded to O, F or N within 2.65, 2.35 and 2.5 Å, and to Cl within 0.35 more. Two anions are bonded within 2.1 Å, or 2.3 with Cl. A metal's count of O leaves out an added O₂. Its bond to O is broken or made if it passes that length by 0.15 Å on both sides. Coordinates are in Å from the middle of the defect's anions, or from the O that has most of a lone hole, as are a form's distances to the chosen site and to other forms. The film's change leaves out any atom that is added or taken out, with its bonds.", "film's_making": "The film is modelled by 8 cubic, periodic and stoichiometric cells of 174 atoms, with no surface and no hydrogen of their own. A learned potential cooled each from a melt, at 10 K/ps from 1,900 to 700 K, at no pressure. r²SCAN relaxed the cells to zero pressure, though a cube keeps a shear stress of about 1 GPa, and aged them: it put a vacancy (neutral, and +2) or a proton at each O, or a hydride beside each metal atom, relaxed, undid that and relaxed again, and kept any form that was over 0.04 eV lower with no O–O or metal–metal bond. A wider search can still find lower ones. A sputtered or ALD film isn't made so, and its structure may differ.", "known_errors": "At 30 sites of ten such defects in three compositions, r²SCAN's search was repeated with up to twice the starts and other random shakes. Of their 55 forms, 51 kept their energy within 0.05 eV. The other four differed by 0.3 to 0.5 eV (20 to 35% of r²SCAN's mean gap), two each way, so a search can miss a lower form. In cells four times as large, relaxed again in r²SCAN at the lower cutoff and with no new search, 55 formation energies moved by 0.13 eV, and 39 levels by 0.12 (root mean squares; both about 9% of that gap). Those of charged added O, of two holes and of two trapped electrons moved by up to 0.5. At the same structures, 16 r²SCAN levels differed in VASP by 0.04 eV, and 47 formation energies by 0.08 (root mean squares; 3 and 6% of that gap). From each method's conduction edge, 27 two-electron levels of added O, and of N, F or Cl in an O's place, lay on average 0.60 eV higher in r²SCAN than in the RPA with G₀W₀'s edge, and 0.42 higher in HSE06 (20 and 14% of G₀W₀'s gap). DD-PBE0's and HISS's differed from the RPA's by 2 and 4% of it (root mean squares).", "lab_check": "No energy or level of this defect in an amorphous film was compared with a measurement, so those and their trends with composition are unchecked. We found no sound measured energy of a peroxide of In, Ga or Zn. In crystals, the enthalpies of making Li₂O₂, SrO₂ and BaO₂ from their metals' oxides and O₂ were compared with measured ones, at 298 K and with r²SCAN's harmonic modes. HSE06's were too high by 0.29 eV for each added O (a root mean square; 49% of their size), which misses our bar of 0.2 eV, DD-PBE0's by 49%, HISS's by 41% and r²SCAN's by 27%. HSE06's changes between metals were off by 17% of the measured changes, within our bar of 50%. HSE06's gap of amorphous InGaZnO₄ is 21% under measured ones, and DD-PBE0's and HISS's are 8 to 9% over.", "cell": {"atoms": "In12 Ga48 Zn12 O102", "side_Å": 12.86, "film's_density_g/cm³": 5.53}, "site": "cell 5, site 155, an O that was chosen beside its cell's widest void", "cell's_gap_eV": {"r²SCAN": 1.69, "HSE06": 2.87, "DD-PBE0": 4.02, "HISS": 3.81, "HSE06, relaxed": 2.9}, "calculated_static_permittivity_in_the_correction": 11.9, "charges": [{"charge": "0", "starting_structures": "28", "it_is": "a triplet O₂ molecule", "bonds": ["O–O at 1.212 Å"], "its_anions": [{"atom": "O", "its_metals_(and_how_many_O_each_has)": "none", "Bader_charge_e": -0.03, "spin": 0.94}, {"atom": "O", "its_metals_(and_how_many_O_each_has)": "In at 2.50 Å (5 O)", "Bader_charge_e": -0.14, "spin": 0.81}], "from_the_chosen_site_Å": 2.49, "film's_change": {"furthest_move": "O by 0.23 Å"}, "atoms_within_3.5_Å_xyz": "O 0.06 0.21 -0.56; O -0.06 -0.21 0.56; O 2.39 -0.62 -0.76; O -2.19 0.40 -1.43; O 0.61 1.54 2.30; O -1.19 2.59 0.11; In -1.18 -2.39 1.09; O -1.18 -2.40 -1.22; O 1.59 2.45 -0.42; Ga 2.22 -1.86 0.74; O 0.75 -2.90 0.46; Ga 2.83 1.09 -0.31; Ga -1.51 2.10 -1.67; Ga 0.45 2.88 1.02; O -1.92 -0.76 2.32; O 0.42 -0.22 -3.21; Ga 1.94 -1.05 -2.58; O 2.09 -1.13 2.43; In -1.62 -1.13 -2.82", "its_own_atoms'_wavenumbers_cm⁻¹": [1520, 280, 243, 184, 175, 130], "formation_energy_eV": {"r²SCAN": 1.0, "HSE06": 1.47, "DD-PBE0": 1.45, "HISS": 1.38, "HSE06, relaxed": 1.46}, "to_add_for_a_free_energy_eV": {"against": "0.2 bar of O₂", "100 °C": 0.67, "250 °C": 0.92}}, {"charge": "−1", "starting_structures": "14, of which 3 shared their charge with a band, or had another spin on the molecule", "it_is": "a superoxide ion", "bonds": ["O–O at 1.310 Å"], "its_anions": [{"atom": "O", "its_metals_(and_how_many_O_each_has)": "Ga at 2.17 Å (4 O), In at 2.32 Å (5 O)", "Bader_charge_e": -0.45, "spin": 0.42}, {"atom": "O", "its_metals_(and_how_many_O_each_has)": "Ga at 2.29 Å (4 O)", "Bader_charge_e": -0.35, "spin": 0.49}], "from_the_chosen_site_Å": 2.91, "film's_change": {"furthest_move": "O by 0.49 Å"}, "its_own_atoms'_wavenumbers_cm⁻¹": [1221, 417, 300, 261, 224, 162], "highest_filled_Kohn–Sham_level,_where_it's_over_the_valence_edge_and_lies_at_the_defect,_from_the_conduction_edge_eV": {"r²SCAN": -1.28, "HSE06": -2.51, "DD-PBE0": -3.68, "HSE06, relaxed": -2.3}, "formation_energy_eV": {"r²SCAN": 0.28, "HSE06": 0.46, "DD-PBE0": -0.05, "HISS": -0.07, "HSE06, relaxed": 0.43}, "of_which_the_images'_correction_in_r²SCAN_eV": 0.1, "to_add_for_a_free_energy_eV": {"against": "0.2 bar of O₂", "100 °C": 0.72}}, {"charge": "−2", "starting_structures": "49, of which 1 went to another place or bonding", "it_is": "a peroxide ion", "bonds": ["O–O at 1.492 Å"], "its_anions": [{"atom": "O", "its_metals_(and_how_many_O_each_has)": "Ga at 1.90 Å (3 O)", "Bader_charge_e": -0.64}, {"atom": "O", "its_metals_(and_how_many_O_each_has)": "Ga at 2.01 Å (4 O), Ga at 2.04 Å (4 O), In at 2.22 Å (5 O)", "Bader_charge_e": -0.77}], "from_the_chosen_site_Å": 2.44, "film's_change": {"furthest_move": "O by 1.74 Å", "move_over_0.5_Å": "2 O", "bonds_broken": "1 In–O and 1 Ga–O", "bonds_made": "1 Zn–O"}, "atoms_within_3.5_Å_xyz": "O 0.50 -0.32 0.45; O -0.50 0.32 -0.45; Ga 1.72 -1.28 -0.66; Ga -1.52 1.70 0.59; Ga 0.53 1.03 -2.06; In -2.00 -1.31 -0.36; O 1.10 -0.74 -2.32; O -2.48 0.11 1.18; O 1.87 1.87 -1.04; O -0.42 2.99 -0.22; O 2.46 -0.94 1.70; O -1.41 -2.69 1.11; O 1.45 2.23 1.86; O -1.11 1.36 -2.87; Ga 2.59 0.80 2.01; O 1.51 -3.09 -0.13; Ga 1.38 3.18 0.20; O -1.89 -1.62 -2.42", "its_own_atoms'_wavenumbers_cm⁻¹": [824, 577, 482, 420, 288, 211], "formation_energy_eV": {"r²SCAN": -0.26, "HSE06": -0.34, "DD-PBE0": -1.37, "HISS": -1.41, "HSE06, relaxed": -0.43}, "of_which_the_images'_correction_in_r²SCAN_eV": 0.48, "to_add_for_a_free_energy_eV": {"against": "0.2 bar of O₂", "100 °C": 0.78}}], "between_the_charges'_forms_in_r²SCAN_Å": {"0 and −1": 0.4, "0 and −2": 2.3, "−1 and −2": 2.5}, "levels_from_the_conduction_edge_eV": {"(0/−2)": {"r²SCAN": -0.63, "HSE06": -0.9, "DD-PBE0": -1.41, "HISS": -1.4, "HSE06, relaxed": -0.95}, "(0/−1)": {"r²SCAN": -0.73, "HSE06": -1.01, "DD-PBE0": -1.49, "HISS": -1.45, "HSE06, relaxed": -1.03}, "(−1/−2)": {"r²SCAN": -0.54, "HSE06": -0.8, "DD-PBE0": -1.32, "HISS": -1.35, "HSE06, relaxed": -0.86}}, "correlation_energy_U,_the_second_electron's_level_less_the_first's_eV": {"r²SCAN": 0.19, "HSE06": 0.22, "DD-PBE0": 0.17, "HISS": 0.1, "HSE06, relaxed": 0.17}, "stablest_of_these_charges_at_the_conduction_edge,_before_any_hop": {"r²SCAN": "−2", "HSE06": "−2", "DD-PBE0": "−2", "HISS": "−2", "HSE06, relaxed": "−2"}, "those_methods_agree_on_it": true, "note_on_the_runs": "A run of rough relaxations has up to four, with the time of all and the steps of the longest.", "run_times": ["rough r²SCAN relaxations of a search, in our DFT code, 7 runs (176 atoms): 873 to 2,762 s each on 8 vCPUs (AMD EPYC, Intel Xeon).", "rough r²SCAN relaxations of a search, in our DFT code, 31 runs (174 to 176 atoms): 72 to 2,627 s each on 4 vCPUs (AMD EPYC, Intel Xeon).", "relaxations with a learned potential, and not DFT, 2 runs (176 atoms): 7 to 8 s each on one shared H100.", "r²SCAN relaxation and single point, in our DFT code (176 atoms): 2,621 s on 16 vCPUs (Intel Xeon).", "single points in HSE06, DD-PBE0, HISS, with the search for lower states, in our DFT code, 4 runs (174 to 176 atoms): 41 to 397 s each on one H100.", "HSE06 relaxation and single point, in our DFT code, 4 runs (174 to 176 atoms): 23 to 60 s each on one H100.", "r²SCAN force constants by finite differences, in our DFT code, 4 runs (174 to 176 atoms): 564 to 1,794 s each on 8 vCPUs (Intel Xeon).", "r²SCAN relaxation and single point, in our DFT code, 3 runs (174 to 176 atoms): 364 to 620 s each on 8 vCPUs (Intel Xeon).", "the molecule O₂ in each method, in our DFT code (2 atoms): 68 s on one H200.", "single points in r²SCAN, HSE06, DD-PBE0, HISS, with the search for lower states, in our DFT code (174 atoms): 129 s on one H100.", "single points in HSE06, with the search for lower states, in our DFT code (174 atoms): 39 s on one H100."]}